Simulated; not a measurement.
{"formula": "NaBC4O8", "space_group": "Cmcm", "property": "orbital make-up of the electronic states", "method": {"name": "r²SCAN, with Löwdin's projections of the states", "program": "our DFT code", "known_error": "In our tests on 61 crystals, our DFT code and VASP agreed within 0.05 eV on a centre and 1 point on a share nine times in ten, but another choice of orbitals often changes a share by 10 to 60% of itself, and typically moves a centre by 0.1 eV, or by 0.3 for an early metal's d and 0.7 for a metal's p."}, "notes": ["Our DFT code projects the states on free atoms' orbitals, made orthogonal by Löwdin's method, and our own script averages over energy, so counts and shares are approximate.", "A shell's centre is the mean energy of the middle 80% of its filled states, over all its element's atoms, and its marks are the means around their 10% and 90% points. Its count includes its share of the bonds, so a formally empty shell has one too.", "Energies are from the valence-band top, and states are counted down to −12 eV. A shell may have gaps between its marks, so its centre is a mean and needn't be a level. Weight in a distant band can pull a mark far out, and the centre too.", "The shares of the highest filled and the lowest empty state are means over any states that are degenerate with them. Those within 0.3 eV can differ, since a flatter band nearby can outweigh that state.", "The rest of the states lies in shells that aren't named, such as most elements' outer s, or in no orbital, as between the atoms. Most metals' empty p shells aren't projected on, so their neighbours' counts and shares take in part of that weight.", "The remaining notes are on the crystal's structure and ground state.", "The gap in r²SCAN is typically 20 to 30% too narrow, by our tests."], "caution": "Some of these results are doubtful; see the notes after them.", "values": {"filled_shells": {"B 2p": {"electrons_per_atom": 1.1, "centre_eV": -7.3, "lower_mark_eV": -8.9, "upper_mark_eV": -2.9}, "C 2p": {"electrons_per_atom": 1.9, "centre_eV": -6.49, "lower_mark_eV": -10.8, "upper_mark_eV": -2.7}, "O 2p": {"electrons_per_atom": 4.6, "centre_eV": -3.63, "lower_mark_eV": -8.2, "upper_mark_eV": -0.8}}, "shares_within_0.3_eV_of_the_valence_band_top_percent": {"O 2p": 85, "C 2p": 7, "the rest": 8}, "shares_within_0.3_eV_of_the_conduction_band_bottom_percent": {"O 2p": 47, "C 2p": 47, "B 2p": 1, "the rest": 5}, "shares_of_the_highest_filled_state_percent": {"O 2p": 85, "C 2p": 7, "the rest": 7}, "shares_of_the_lowest_empty_state_percent": {"C 2p": 46, "O 2p": 46, "B 2p": 1, "the rest": 7}}, "structure": {"cell": {"a": 8.075, "b": 10.301, "c": 7.795}, "sites": [["Na", "4c", 0, 0.068, 0.25], ["B", "4c", 0, 0.5671, 0.25], ["C", "8f", 0, 0.2247, 0.652], ["C", "8g", 0.0948, 0.3587, 0.25], ["O", "8f", 0, 0.1288, 0.5632], ["O", "8f", 0, 0.3465, 0.5997], ["O", "8g", 0.1458, 0.48, 0.25], ["O", "8g", 0.1793, 0.2621, 0.25]], "relaxed_in": "r²SCAN", "starting_structure": "a measured one from the Crystallography Open Database"}, "ground_state": {"method": "r²SCAN", "program": "our DFT code", "energy_above_hull_meV_per_atom": 82, "magnetic_order": "none"}, "notes_on_the_results": {"notes": ["What a shell has below the lowest energy that is counted, as in the 2s bands of N, O and F, is left out, so its count can be short. That limit may run through a band here, so the marks and centres of C 2p may depend on it."]}, "run_times": {"this_property": ["Our DFT code, r²SCAN single point with density of states (28 atoms, 4×4×4 k-mesh, 567-point k-mesh for the density of states): 27 s on 16 vCPUs (AMD EPYC)."]}}